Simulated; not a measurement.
{"formula": "BaP2O6", "space_group": "P2_12_12_1", "property": "infrared spectrum", "method": {"name": "r²SCAN, from the harmonic vibrations at Γ and the Born charges", "program": "dft", "known_error": "In our tests of r²SCAN on 200 measured infrared and Raman lines of 41 crystals, half of the frequencies were within 1.6% and nine in ten within 7%, soft ones worst, but no intensity was compared with a measurement."}, "notes": ["By symmetry, the optical modes are 27A, seen in Raman spectra alone; and 26B1 + 26B2 + 26B3, seen in both Raman and infrared spectra.", "Only a few kinds of bond are examined in naming a mode's motion, so it may also stretch others.", "The lines are at their harmonic, transverse frequencies. Stability away from Γ wasn't calculated. Intensities are areas, averaged over directions and for a mole of the formula as it's written. A relative one has the largest as 100, and is null where symmetry forbids the line. Brackets give the direction of the field that is absorbed. Only the main shares of the kinetic energy are given.", "The remaining notes are on the crystal's structure and ground state.", "The gap in r²SCAN is typically 20 to 30% too narrow, by our tests."], "structure": {"cell": {"a": 4.511, "b": 8.35, "c": 13.434}, "sites": [["Ba", "4a", 0.0107, 0.0554, 0.124], ["P", "4a", 0.0368, 0.3234, 0.6536], ["P", "4a", 0.0412, 0.9711, 0.3952], ["O", "4a", -0.0003, 0.868, 0.7402], ["O", "4a", 0.0249, 0.882, 0.2994], ["O", "4a", 0.0309, 0.66, 0.8829], ["O", "4a", 0.0384, 0.3814, 0.0127], ["O", "4a", 0.1319, 0.6391, 0.1155], ["O", "4a", 0.1342, 0.9558, 0.9154]], "relaxed_in": "r²SCAN", "starting_structure": "a measured one from the Crystallography Open Database"}, "values": {"infrared_active_lines": 78, "strongest_line_cm-1": 851, "its_intensity_km_per_mol": 1021, "total_intensity_km_per_mol": 5718, "highest_polar_longitudinal_frequency_cm-1": 1335, "lines": [{"frequency_cm-1": 33, "symmetry": "A", "relative_intensity": null, "raman_active": true, "kinetic_energy": "Ba 51%, O 31%, P 18%"}, {"frequency_cm-1": 53, "symmetry": "B1 (∥ c)", "relative_intensity": 0, "raman_active": true, "kinetic_energy": "Ba 57%, O 27%, P 16%"}, {"frequency_cm-1": 55, "symmetry": "A", "relative_intensity": null, "raman_active": true, "kinetic_energy": "Ba 62%, O 22%, P 15%"}, {"frequency_cm-1": 61, "symmetry": "B1 (∥ c)", "relative_intensity": 0, "raman_active": true, "kinetic_energy": "Ba 64%, O 21%"}, {"frequency_cm-1": 65, "symmetry": "A", "relative_intensity": null, "raman_active": true, "kinetic_energy": "Ba 90%"}, {"frequency_cm-1": 66, "symmetry": "B2 (∥ b)", "relative_intensity": 0, "raman_active": true, "kinetic_energy": "Ba 94%"}, {"frequency_cm-1": 73, "symmetry": "B3 (∥ a)", "relative_intensity": 0, "raman_active": true, "kinetic_energy": "Ba 68%, O 24%"}, {"frequency_cm-1": 87, "symmetry": "B1 (∥ c)", "relative_intensity": 0, "raman_active": true, "kinetic_energy": "Ba 42%, O 36%, P 22%"}, {"frequency_cm-1": 90, "symmetry": "A", "relative_intensity": null, "raman_active": true, "kinetic_energy": "O 53%, P 38%"}, {"frequency_cm-1": 91, "symmetry": "B3 (∥ a)", "relative_intensity": 0, "raman_active": true, "kinetic_energy": "Ba 48%, O 34%, P 18%"}, {"frequency_cm-1": 92, "symmetry": "B2 (∥ b)", "relative_intensity": 0, "raman_active": true, "kinetic_energy": "O 57%, P 35%"}, {"frequency_cm-1": 95, "symmetry": "B3 (∥ a)", "relative_intensity": 7, "raman_active": true, "kinetic_energy": "Ba 54%, O 28%, P 18%"}, {"frequency_cm-1": 107, "symmetry": "B2 (∥ b)", "relative_intensity": 9, "raman_active": true, "kinetic_energy": "Ba 45%, O 36%, P 20%"}, {"frequency_cm-1": 112, "symmetry": "B3 (∥ a)", "relative_intensity": 0, "raman_active": true, "kinetic_energy": "O 62%, Ba 25%"}, {"frequency_cm-1": 114, "symmetry": "B2 (∥ b)", "relative_intensity": 0, "raman_active": true, "kinetic_energy": "O 56%, P 33%"}, {"frequency_cm-1": 114, "symmetry": "B1 (∥ c)", "relative_intensity": 0, "raman_active": true, "kinetic_energy": "O 44%, Ba 34%, P 23%"}, {"frequency_cm-1": 115, "symmetry": "A", "relative_intensity": null, "raman_active": true, "kinetic_energy": "O 46%, Ba 30%, P 24%"}, {"frequency_cm-1": 121, "symmetry": "B2 (∥ b)", "relative_intensity": 0, "raman_active": true, "kinetic_energy": "Ba 88%"}, {"frequency_cm-1": 125, "symmetry": "B1 (∥ c)", "relative_intensity": 7, "raman_active": true, "kinetic_energy": "O 45%, Ba 40%"}, {"frequency_cm-1": 129, "symmetry": "A", "relative_intensity": null, "raman_active": true, "kinetic_energy": "O 48%, Ba 36%, P 16%"}, {"frequency_cm-1": 129, "symmetry": "B3 (∥ a)", "relative_intensity": 0, "raman_active": true, "kinetic_energy": "O 49%, P 32%, Ba 18%"}, {"frequency_cm-1": 138, "symmetry": "B1 (∥ c)", "relative_intensity": 3, "raman_active": true, "kinetic_energy": "O 83%"}, {"frequency_cm-1": 141, "symmetry": "B3 (∥ a)", "relative_intensity": 0, "raman_active": true, "kinetic_energy": "O 57%, Ba 29%"}, {"frequency_cm-1": 144, "symmetry": "A", "relative_intensity": null, "raman_active": true, "kinetic_energy": "O 77%, P 16%"}, {"frequency_cm-1": 149, "symmetry": "B2 (∥ b)", "relative_intensity": 0, "raman_active": true, "kinetic_energy": "O 91%"}, {"frequency_cm-1": 159, "symmetry": "A", "relative_intensity": null, "raman_active": true, "kinetic_energy": "O 83%"}, {"frequency_cm-1": 159, "symmetry": "B2 (∥ b)", "relative_intensity": 0, "raman_active": true, "kinetic_energy": "O 79%, P 18%"}, {"frequency_cm-1": 162, "symmetry": "B1 (∥ c)", "relative_intensity": 4, "raman_active": true, "kinetic_energy": "O 81%"}, {"frequency_cm-1": 172, "symmetry": "B3 (∥ a)", "relative_intensity": 0, "raman_active": true, "kinetic_energy": "O 78%"}, {"frequency_cm-1": 179, "symmetry": "B1 (∥ c)", "relative_intensity": 0, "raman_active": true, "kinetic_energy": "O 94%"}, {"frequency_cm-1": 181, "symmetry": "B3 (∥ a)", "relative_intensity": 0, "raman_active": true, "kinetic_energy": "O 94%"}, {"frequency_cm-1": 188, "symmetry": "A", "relative_intensity": null, "raman_active": true, "kinetic_energy": "O 93%"}, {"frequency_cm-1": 188, "symmetry": "B2 (∥ b)", "relative_intensity": 0, "raman_active": true, "kinetic_energy": "O 94%"}, {"frequency_cm-1": 218, "symmetry": "A", "relative_intensity": null, "raman_active": true, "kinetic_energy": "O 90%"}, {"frequency_cm-1": 222, "symmetry": "B2 (∥ b)", "relative_intensity": 0, "raman_active": true, "kinetic_energy": "O 91%"}, {"frequency_cm-1": 223, "symmetry": "B3 (∥ a)", "relative_intensity": 2, "raman_active": true, "kinetic_energy": "O 89%"}, {"frequency_cm-1": 232, "symmetry": "B1 (∥ c)", "relative_intensity": 0, "raman_active": true, "kinetic_energy": "O 90%"}, {"frequency_cm-1": 272, "symmetry": "B1 (∥ c)", "relative_intensity": 0, "raman_active": true, "kinetic_energy": "O 96%"}, {"frequency_cm-1": 273, "symmetry": "B3 (∥ a)", "relative_intensity": 1, "raman_active": true, "kinetic_energy": "O 97%"}, {"frequency_cm-1": 277, "symmetry": "A", "relative_intensity": null, "raman_active": true, "kinetic_energy": "O 90%"}, {"frequency_cm-1": 282, "symmetry": "B2 (∥ b)", "relative_intensity": 0, "raman_active": true, "kinetic_energy": "O 91%"}, {"frequency_cm-1": 286, "symmetry": "B3 (∥ a)", "relative_intensity": 0, "raman_active": true, "kinetic_energy": "O 88%"}, {"frequency_cm-1": 293, "symmetry": "B1 (∥ c)", "relative_intensity": 0, "raman_active": true, "kinetic_energy": "O 88%"}, {"frequency_cm-1": 295, "symmetry": "A", "relative_intensity": null, "raman_active": true, "kinetic_energy": "O 95%"}, {"frequency_cm-1": 301, "symmetry": "B2 (∥ b)", "relative_intensity": 0, "raman_active": true, "kinetic_energy": "O 95%"}, {"frequency_cm-1": 376, "symmetry": "A", "relative_intensity": null, "raman_active": true, "kinetic_energy": "O 81%, P 18%"}, {"frequency_cm-1": 377, "symmetry": "B2 (∥ b)", "relative_intensity": 1, "raman_active": true, "kinetic_energy": "O 82%, P 18%"}, {"frequency_cm-1": 381, "symmetry": "B3 (∥ a)", "relative_intensity": 0, "raman_active": true, "kinetic_energy": "O 80%, P 20%"}, {"frequency_cm-1": 382, "symmetry": "B1 (∥ c)", "relative_intensity": 0, "raman_active": true, "kinetic_energy": "O 80%, P 20%"}, {"frequency_cm-1": 398, "symmetry": "A", "relative_intensity": null, "raman_active": true, "kinetic_energy": "O 86%"}, {"frequency_cm-1": 398, "symmetry": "B2 (∥ b)", "relative_intensity": 1, "raman_active": true, "kinetic_energy": "O 85%"}, {"frequency_cm-1": 400, "symmetry": "B3 (∥ a)", "relative_intensity": 11, "raman_active": true, "kinetic_energy": "O 83%, P 17%"}, {"frequency_cm-1": 400, "symmetry": "B1 (∥ c)", "relative_intensity": 0, "raman_active": true, "kinetic_energy": "O 82%, P 18%"}, {"frequency_cm-1": 426, "symmetry": "A", "relative_intensity": null, "raman_active": true, "kinetic_energy": "O 86%"}, {"frequency_cm-1": 428, "symmetry": "B2 (∥ b)", "relative_intensity": 0, "raman_active": true, "kinetic_energy": "O 88%"}, {"frequency_cm-1": 429, "symmetry": "B3 (∥ a)", "relative_intensity": 0, "raman_active": true, "kinetic_energy": "O 85%"}, {"frequency_cm-1": 430, "symmetry": "B1 (∥ c)", "relative_intensity": 0, "raman_active": true, "kinetic_energy": "O 88%"}, {"frequency_cm-1": 480, "symmetry": "B2 (∥ b)", "relative_intensity": 14, "raman_active": true, "kinetic_energy": "O 79%, P 21%"}, {"frequency_cm-1": 481, "symmetry": "A", "relative_intensity": null, "raman_active": true, "kinetic_energy": "O 80%, P 20%"}, {"frequency_cm-1": 490, "symmetry": "B1 (∥ c)", "relative_intensity": 2, "raman_active": true, "kinetic_energy": "O 60%, P 40%"}, {"frequency_cm-1": 492, "symmetry": "B3 (∥ a)", "relative_intensity": 52, "raman_active": true, "kinetic_energy": "O 67%, P 33%"}, {"frequency_cm-1": 494, "symmetry": "B2 (∥ b)", "relative_intensity": 0, "raman_active": true, "kinetic_energy": "O 61%, P 38%"}, {"frequency_cm-1": 495, "symmetry": "A", "relative_intensity": null, "raman_active": true, "kinetic_energy": "O 61%, P 39%"}, {"frequency_cm-1": 498, "symmetry": "B1 (∥ c)", "relative_intensity": 2, "raman_active": true, "kinetic_energy": "O 84%, P 16%"}, {"frequency_cm-1": 502, "symmetry": "B3 (∥ a)", "relative_intensity": 14, "raman_active": true, "kinetic_energy": "O 80%, P 20%"}, {"frequency_cm-1": 547, "symmetry": "B2 (∥ b)", "relative_intensity": 0, "raman_active": true, "kinetic_energy": "O 67%, P 33%"}, {"frequency_cm-1": 548, "symmetry": "A", "relative_intensity": null, "raman_active": true, "kinetic_energy": "O 68%, P 32%"}, {"frequency_cm-1": 555, "symmetry": "B3 (∥ a)", "relative_intensity": 4, "raman_active": true, "kinetic_energy": "O 68%, P 32%"}, {"frequency_cm-1": 555, "symmetry": "B1 (∥ c)", "relative_intensity": 0, "raman_active": true, "kinetic_energy": "O 68%, P 32%"}, {"frequency_cm-1": 597, "symmetry": "B2 (∥ b)", "relative_intensity": 9, "raman_active": true, "kinetic_energy": "O 62%, P 38%"}, {"frequency_cm-1": 597, "symmetry": "A", "relative_intensity": null, "raman_active": true, "kinetic_energy": "O 61%, P 38%"}, {"frequency_cm-1": 599, "symmetry": "B1 (∥ c)", "relative_intensity": 1, "raman_active": true, "kinetic_energy": "O 62%, P 38%"}, {"frequency_cm-1": 602, "symmetry": "B3 (∥ a)", "relative_intensity": 1, "raman_active": true, "kinetic_energy": "O 60%, P 40%"}, {"frequency_cm-1": 673, "symmetry": "B1 (∥ c)", "relative_intensity": 11, "raman_active": true, "kinetic_energy": "O 68%, P 32%"}, {"frequency_cm-1": 682, "symmetry": "B3 (∥ a)", "relative_intensity": 5, "raman_active": true, "kinetic_energy": "O 72%, P 28%"}, {"frequency_cm-1": 684, "symmetry": "A", "relative_intensity": null, "raman_active": true, "kinetic_energy": "O 71%, P 29%"}, {"frequency_cm-1": 685, "symmetry": "B2 (∥ b)", "relative_intensity": 2, "raman_active": true, "kinetic_energy": "O 69%, P 31%"}, {"frequency_cm-1": 759, "symmetry": "A", "relative_intensity": null, "raman_active": true, "kinetic_energy": "P 63%, O 37%", "motion": "stretches P–O"}, {"frequency_cm-1": 764, "symmetry": "B1 (∥ c)", "relative_intensity": 6, "raman_active": true, "kinetic_energy": "P 62%, O 38%", "motion": "stretches P–O"}, {"frequency_cm-1": 764, "symmetry": "B3 (∥ a)", "relative_intensity": 0, "raman_active": true, "kinetic_energy": "P 61%, O 39%", "motion": "stretches P–O"}, {"frequency_cm-1": 765, "symmetry": "B2 (∥ b)", "relative_intensity": 12, "raman_active": true, "kinetic_energy": "P 62%, O 38%", "motion": "stretches P–O"}, {"frequency_cm-1": 851, "symmetry": "A", "relative_intensity": null, "raman_active": true, "kinetic_energy": "O 87%", "motion": "stretches P–O"}, {"frequency_cm-1": 851, "symmetry": "B1 (∥ c)", "relative_intensity": 0, "raman_active": true, "kinetic_energy": "O 87%", "motion": "stretches P–O"}, {"frequency_cm-1": 851, "symmetry": "B2 (∥ b)", "relative_intensity": 0, "raman_active": true, "kinetic_energy": "O 87%", "motion": "stretches P–O"}, {"frequency_cm-1": 851, "symmetry": "B3 (∥ a)", "relative_intensity": 100, "raman_active": true, "kinetic_energy": "O 88%", "motion": "stretches P–O"}, {"frequency_cm-1": 1005, "symmetry": "A", "relative_intensity": null, "raman_active": true, "kinetic_energy": "O 92%", "motion": "stretches P–O"}, {"frequency_cm-1": 1007, "symmetry": "B2 (∥ b)", "relative_intensity": 30, "raman_active": true, "kinetic_energy": "O 93%", "motion": "stretches P–O"}, {"frequency_cm-1": 1012, "symmetry": "B1 (∥ c)", "relative_intensity": 5, "raman_active": true, "kinetic_energy": "O 94%", "motion": "stretches P–O"}, {"frequency_cm-1": 1013, "symmetry": "B3 (∥ a)", "relative_intensity": 2, "raman_active": true, "kinetic_energy": "O 95%", "motion": "stretches P–O"}, {"frequency_cm-1": 1078, "symmetry": "A", "relative_intensity": null, "raman_active": true, "kinetic_energy": "O 77%, P 23%", "motion": "stretches P–O"}, {"frequency_cm-1": 1082, "symmetry": "B2 (∥ b)", "relative_intensity": 60, "raman_active": true, "kinetic_energy": "O 75%, P 25%", "motion": "stretches P–O"}, {"frequency_cm-1": 1082, "symmetry": "B1 (∥ c)", "relative_intensity": 19, "raman_active": true, "kinetic_energy": "O 73%, P 27%", "motion": "stretches P–O"}, {"frequency_cm-1": 1093, "symmetry": "B3 (∥ a)", "relative_intensity": 0, "raman_active": true, "kinetic_energy": "O 71%, P 29%", "motion": "stretches P–O"}, {"frequency_cm-1": 1151, "symmetry": "B1 (∥ c)", "relative_intensity": 6, "raman_active": true, "kinetic_energy": "O 70%, P 30%", "motion": "stretches P–O"}, {"frequency_cm-1": 1153, "symmetry": "B2 (∥ b)", "relative_intensity": 0, "raman_active": true, "kinetic_energy": "O 70%, P 30%", "motion": "stretches P–O"}, {"frequency_cm-1": 1157, "symmetry": "A", "relative_intensity": null, "raman_active": true, "kinetic_energy": "O 70%, P 30%", "motion": "stretches P–O"}, {"frequency_cm-1": 1159, "symmetry": "B3 (∥ a)", "relative_intensity": 7, "raman_active": true, "kinetic_energy": "O 69%, P 31%", "motion": "stretches P–O"}, {"frequency_cm-1": 1239, "symmetry": "B1 (∥ c)", "relative_intensity": 75, "raman_active": true, "kinetic_energy": "O 55%, P 45%", "motion": "stretches P–O"}, {"frequency_cm-1": 1247, "symmetry": "A", "relative_intensity": null, "raman_active": true, "kinetic_energy": "O 55%, P 45%", "motion": "stretches P–O"}, {"frequency_cm-1": 1250, "symmetry": "B3 (∥ a)", "relative_intensity": 0, "raman_active": true, "kinetic_energy": "O 55%, P 45%", "motion": "stretches P–O"}, {"frequency_cm-1": 1260, "symmetry": "B2 (∥ b)", "relative_intensity": 29, "raman_active": true, "kinetic_energy": "O 55%, P 45%", "motion": "stretches P–O"}, {"frequency_cm-1": 1278, "symmetry": "A", "relative_intensity": null, "raman_active": true, "kinetic_energy": "O 53%, P 47%", "motion": "stretches P–O"}, {"frequency_cm-1": 1287, "symmetry": "B2 (∥ b)", "relative_intensity": 10, "raman_active": true, "kinetic_energy": "O 53%, P 47%", "motion": "stretches P–O"}, {"frequency_cm-1": 1301, "symmetry": "B1 (∥ c)", "relative_intensity": 24, "raman_active": true, "kinetic_energy": "O 54%, P 46%", "motion": "stretches P–O"}, {"frequency_cm-1": 1334, "symmetry": "B3 (∥ a)", "relative_intensity": 0, "raman_active": true, "kinetic_energy": "O 54%, P 46%", "motion": "stretches P–O"}]}, "ground_state": {"method": "r²SCAN", "program": "dft", "energy_above_hull_meV_per_atom": 0, "magnetic_order": "none"}, "notes_on_the_results": {"notes": ["The Born charges, as means over directions and each element's atoms, are 2.75 for Ba, 3.43 for P and −1.60 for O. A line's dipole needn't follow from the mean Born charges, since their principal values run from −3.20 to −0.89 for O."]}, "run_times": {"this_property": ["r²SCAN DFPT Γ-point phonons, permittivity and Born charges with their ground state (36 atoms, 24 k-points, further k-points of its own for the field's response): 4.1 min on 16 vCPUs (AMD EPYC)."]}}